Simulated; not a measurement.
{"formula": "CsKSiSeS2", "space_group": "C2/m", "property": "spin–orbit splittings at the band edges", "method": {"name": "r²SCAN with spin–orbit coupling", "program": "dft", "known_error": "In our tests on 11 semiconductors with no atom heavier than tellurium, r²SCAN's split-off energies were typically 5% under the measured ones (in Carrier and Wei, arXiv:cond-mat/0403409), while its gaps are usually too narrow, and its spin splittings have had only one test against measurement (Sakano et al., arXiv:1205.3005)."}, "notes": ["The bands, and so the gap, were made self-consistent with spin–orbit coupling, with no atom moved.", "The crystal has an inversion, which with time reversal keeps every level twofold, so no band's spins are split.", "Coordinates of k are in the reciprocal axes of the conventional cell.", "The remaining notes are on the crystal's structure and ground state.", "The gap in r²SCAN+rVV10 is typically 20 to 30% too narrow, by our tests."], "structure": {"cell": {"a": 13.539, "b": 6.922, "c": 9.914, "beta": 127.87}, "sites": [["Cs", "4i", 0.2101, 0, 0.8282], ["K", "4i", 0.423, 0, 0.637], ["Si", "4i", 0.1198, 0, 0.1813], ["Se", "4i", 0.1173, 0, 0.4027], ["S", "4g", 0, 0.2331, 0], ["S", "4i", 0.2962, 0, 0.2418]], "relaxed_in": "r²SCAN+rVV10", "starting_structure": "a calculated one from the Open Quantum Materials Database"}, "values": {"r²SCAN_gap_without_the_coupling_eV": 2.92, "r²SCAN_gap_with_the_coupling_eV": 2.9, "valence_top_at": "zone-boundary point k = (1, 0, 0)", "conduction_bottom_at": "zone-boundary point k = (1, 0, −0.5)", "valence_spin_splitting_meV": 0, "valence_spin_splitting_coefficient_α_eV_Å": 0, "conduction_spin_splitting_meV": 0, "conduction_spin_splitting_coefficient_α_eV_Å": 0}, "ground_state": {"method": "r²SCAN+rVV10", "program": "dft", "energy_above_hull_meV_per_atom": 2, "magnetic_order": "none"}, "notes_on_the_results": {"notes": ["Without the coupling, neither edge is a threefold level that lies clear of the other bands, so no split-off energy is given."]}, "run_times": {"this_property": ["r²SCAN single point, 2 runs (12 atoms): 9 s (36 k-points) and 22 s (108 k-points) on 4 vCPUs (Intel Xeon).", "r²SCAN single point with band energies (12 atoms, 36 k-points, bands at 62 k-points): 12 s on 16 vCPUs (Intel Xeon).", "r²SCAN single point with band energies (12 atoms, 36 k-points, bands at 10 k-points): 21 s on 4 vCPUs (Intel Xeon).", "r²SCAN+SOC single point with band energies (12 atoms, 36 k-points, with a search for the band edges over many further k-points): 21 s on 16 vCPUs (Intel Xeon).", "Together these used 12 vCPU-minutes."]}}